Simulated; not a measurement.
{"formula": "PdO2", "space_group": "P6_3mc", "property": "orbital make-up of the electronic states", "method": {"name": "r²SCAN+rVV10, with Löwdin's projections of the states", "program": "our DFT code", "known_error": "In our tests on 61 crystals, our DFT code and VASP agreed within 0.05 eV on a centre and 1 point on a share nine times in ten, but another choice of orbitals often changes a share by 10 to 60% of itself, and typically moves a centre by 0.1 eV, or by 0.3 for an early metal's d and 0.7 for a metal's p."}, "notes": ["Our DFT code projects the states on free atoms' orbitals, made orthogonal by Löwdin's method, and our own script averages over energy, so counts and shares are approximate.", "A shell's centre is the mean energy of the middle 80% of its filled states, over all its element's atoms, and its marks are the means around their 10% and 90% points. Its count includes its share of the bonds, so a formally empty shell has one too.", "What a shell has below the lowest energy that is counted, as in the 2s bands of N, O and F, is left out, so its count can be short.", "Energies are from the valence-band top, and states are counted down to −12 eV. A shell may have gaps between its marks, so its centre is a mean and needn't be a level. Weight in a distant band can pull a mark far out, and the centre too.", "The shares of the highest filled and the lowest empty state are means over any states that are degenerate with them. Those within 0.3 eV can differ, since a flatter band nearby can outweigh that state.", "The rest of the states lies in shells that aren't named, such as most elements' outer s, or in no orbital, as between the atoms. Most metals' empty p shells aren't projected on, so their neighbours' counts and shares take in part of that weight.", "The remaining notes are on the crystal's structure and ground state.", "In our tests on compounds of Rh, Ir, Pd, Pt or Au with oxygen or a halogen, the gap in r²SCAN+rVV10 was typically 30 to 50% narrower than HSE06's, which may itself be too wide."], "caution": "The crystal's structure or ground state is in some doubt; see the notes after the results.", "structure": {"cell": {"a": 3.049, "c": 8.374}, "sites": [["Pd", "2b", "1/3", "2/3", 0], ["O", "2a", 0, 0, 0.1157], ["O", "2b", "1/3", "2/3", 0.3844]], "relaxed_in": "r²SCAN+rVV10", "starting_structure": "a calculated one from the Alexandria database"}, "values": {"filled_shells": {"Pd 4d": {"electrons_per_atom": 7.9, "centre_eV": -3.77, "lower_mark_eV": -6.6, "upper_mark_eV": -1.0}, "O 2p": {"electrons_per_atom": 4.7, "centre_eV": -3.45, "lower_mark_eV": -6.5, "upper_mark_eV": -0.9}}, "shares_within_0.3_eV_of_the_valence_band_top_percent": {"O 2p": 56, "Pd 4d": 38, "the rest": 5}, "shares_within_0.3_eV_of_the_conduction_band_bottom_percent": {"Pd 4d": 49, "O 2p": 42, "the rest": 9}, "shares_of_the_highest_filled_state_percent": {"O 2p": 55, "Pd 4d": 37, "the rest": 8}, "shares_of_the_lowest_empty_state_percent": {"Pd 4d": 52, "O 2p": 38, "the rest": 11}}, "ground_state": {"method": "r²SCAN+rVV10", "program": "our DFT code", "energy_above_hull_meV_per_atom": 32, "magnetic_order": "none"}, "notes_on_the_results": {"notes": ["The remaining notes are on the crystal's structure and ground state.", "The crystal lies 32 meV per atom above another structure of this formula, one built by analogy with a form of PtO₂, in space group Pnnm."]}, "run_times": {"this_property": ["Our DFT code, r²SCAN+rVV10 single point with density of states (6 atoms, 300 k-points, 3,087-point k-mesh for the density of states): 28 s on 4 vCPUs (Intel Xeon)."]}}